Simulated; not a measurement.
{"formula": "ZrMnP", "space_group": "Pnma", "property": "phonon-limited electrical resistivity", "method": {"name": "Harmonic phonons and their coupling to each spin's electrons by linear response in PBEsol, without spin–orbit coupling, and then the Boltzmann equation with the spins held in the ground state's order, whose result our own script scales to the converged plasma energies", "program": "dft", "known_error": "It leaves out magnons and disorder of the spins, and in our tests it gave 0.24 to 0.79 times the measured resistivities of seven magnets that are ordered at 300 K, and Fe's current a polarisation of 21%, against 77% measured in a film (arXiv:2412.20531)."}, "notes": ["The mesh of phonons stands for a supercell 12 Å wide.", "The resistivity that is given without an axis is the inverse of the conductivity's mean over directions, any mean free path is a mean too, and each plasma energy a root mean square.", "Magnons and disorder of the spins are left out. They add to the resistivity and mix the two spins' currents, the more so the nearer the ordering temperature is, which isn't calculated here.", "A magnet's phonons are interpolated plainly, with no correction from the mesh for the Fermi surface, which can put λ a fifth or more off.", "These numbers are for spins that are held in order, which can itself make directions differ. If the real crystal orders only below 300 K, or not at all, then at 300 K its current isn't polarised, and any disordered moments may scatter more than the phonons do.", "It's in PBEsol since we don't run r²SCAN's linear response on magnets.", "The remaining notes are on the crystal's structure and ground state.", "r²SCAN can give a metal moments that are too large, or that the real one lacks, and can choose the wrong order."], "caution": "Some of these results are doubtful; see the notes after them.", "structure": {"cell": {"a": 6.451, "b": 3.631, "c": 7.586}, "sites": [["Zr", "4c", 0.033, 0.25, 0.1761], ["Mn", "4c", 0.1346, 0.25, 0.5598], ["P", "4c", 0.2652, 0.25, 0.8721]], "relaxed_in": "r²SCAN", "starting_structure": "a calculated one from the Materials Project"}, "values": {"resistivity_300K_microohm_cm": 86, "resistivity_by_axis_300K_microohm_cm": {"a": 89, "b": 82, "c": 88}, "current_weighted_mean_free_path_300K_nm": 4.0, "currents_spin_polarisation_towards_the_majority_percent": -26, "largest_size_of_that_polarisation_along_any_direction_percent": 42, "carriers_by_spin": {"majority": {"plasma_energy_eV": 1.2, "states_at_fermi_level_per_eV_per_atom": 0.22, "electron_phonon_coupling_lambda": 0.34, "transport_electron_phonon_coupling": 0.33}, "minority": {"plasma_energy_eV": 1.6, "states_at_fermi_level_per_eV_per_atom": 0.26, "electron_phonon_coupling_lambda": 0.35, "transport_electron_phonon_coupling": 0.35}}}, "measured": ["The measured Curie temperature is about 370 K, from Arrott plots of the magnetisation, on a single crystal (Lamichhane et al., arXiv:1612.03166, 2016)."], "ground_state": {"method": "r²SCAN", "program": "dft", "energy_above_hull_meV_per_atom": 0, "magnetic_order": "ferromagnetic", "kind_of_order_is_decided_in_this_method": false}, "notes_on_the_results": {"notes": ["The values aren't for the structure given, but for the one to which it relaxes again in PBEsol, where its volume is 4.5% smaller. The moments within its atoms' spheres are 33% below the ground state's, and its net moment is 1.87 μB per formula unit, against the ground state's 2.10.", "The current is shared between the spins by Ziman's formula, as if only phonons scattered, and no collision flipped a spin. Its polarisation is then −26% in the mean over directions, and runs from −42% to +2% with the direction.", "Any mean free path isn't scaled to the converged plasma energies, and its convergence wasn't checked. With an eighth of the points on the mesh for the Fermi surface, the resistivity differs by up to 2%. For a spin that carries much of the current, the density of states on the mesh for the Fermi surface is 9% above the converged one, so λ is probably about as much too high. The phonons' own mesh wasn't refined. At q = (0, 0, 0.5), q = (0, 0.5, 0.5), q = (0.5, 0, 0) and q = (0.5, 0.5, 0) in the reciprocal axes of the cell that is given, where a distortion would double the primitive cell, the phonons are merely interpolated, so an instability there could be missed.", "The remaining notes are on the crystal's structure and ground state.", "Learned potentials relaxed some other structures of this formula and put them higher, and DFT didn't calculate them, so one may still be lower.", "The magnetic order is undecided, since the lowest states are too close to rank with confidence."]}, "run_times": {"this_property": ["PBEsol single point (12 atoms, 60 k-points, spin-polarised): 6 s on 4 vCPUs (AMD EPYC 9R45).", "PBEsol single point (12 atoms, 500 k-points, spin-polarised): 17 s on 16 vCPUs (Intel Xeon).", "PBEsol relaxation (12 atoms, 224 k-points, spin-polarised, 6 steps): 18 s on 16 vCPUs (Intel Xeon).", "PBEsol DFPT electron–phonon coupling with its ground state and Boltzmann resistivity (12 atoms, 216 k-points, 8-point q-mesh, 4,096-point fine k- and q-mesh, spin-polarised): 29 min on 60 vCPUs (Intel Xeon).", "Together these used 29 vCPU-hours."]}}